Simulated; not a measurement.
{"formula": "BaMgTe2", "space_group": "Pnma", "property": "point defect", "of": {"defect": "Li on Mg's site"}, "method": {"name": "HSE06 supercell at one k-point, with the atoms held where r²SCAN+rVV10 left them after a search in PBEsol, and corrected for its size", "program": "VASP 6.6.1, with our DFT code for the band gap and the permittivities, and pydefect 0.10.1 for the correction", "known_error": "Only two deep acceptors' levels were checked, which were 0.06 and 0.13 eV deeper than measured; it binds localised holes less deeply than our study in r²SCAN, by up to 2 eV in the widest gaps."}, "notes": ["Charges from +1 to −1 were calculated, in a supercell of 64 atoms whose images lie 12.2 Å apart. There, at one mean-value k-point, away from Γ, VASP relaxed ten defect structures with PBEsol, and then, with r²SCAN+rVV10, the best at each charge that the defect held. A relaxation stops, often at its first step in the second functional, once it is predicted to gain under 4 meV more in the first or 8 meV in the second, and that gain is counted. One that runs out of steps may have up to 50 meV left. The size correction (after Kumagai and Oba) uses a static permittivity of 11 to 25 by axis.", "Only the nearest neighbours are listed, so longer bonds may be left out.", "The remaining notes are on the crystal's structure and ground state.", "The gap in r²SCAN+rVV10 is typically 20 to 30% too narrow, by our tests.", "With spin–orbit coupling a gap in r²SCAN+rVV10 is usually too narrow, so it needn't be nearer the real one than the gap without."], "caution": "Some of these results are doubtful; see the notes after them.", "structure": {"cell": {"a": 8.009, "b": 4.632, "c": 14.987}, "sites": [["Ba", "4c", 0.1248, 0.25, 0.1408], ["Mg", "4c", 0.4112, 0.25, 0.8927], ["Te", "4c", 0.1259, 0.25, 0.7535], ["Te", "4c", 0.2201, 0.25, 0.4765]], "relaxed_in": "r²SCAN+rVV10", "starting_structure": "a calculated one from the Alexandria database"}, "values": {"host_band_gap_eV": 1.95, "stable_charges": [0, -1], "further_charges_may_be_stable": true, "transition_levels": [{"charges": "0/-1", "above_valence_band_eV": null, "below_conduction_band_eV": null}]}, "ground_state": {"method": "r²SCAN+rVV10", "program": "our DFT code", "energy_above_hull_meV_per_atom": 37, "magnetic_order": "none"}, "notes_on_the_results": {"notes": ["VASP then ran HSE06 on three of the defect's structures and on the perfect cell, with the atoms held. Those are the states that were stable in r²SCAN or might become so, and the hybrid hasn't tested any other charge. The valence-band top is the perfect cell's highest level, moved by r²SCAN's step from its k-point to the true top, and the gap of 1.9 eV is HSE06's by our DFT code. These values leave out spin–orbit coupling, which narrows the ground state's gap by 0.12 eV.", "As the Fermi level rises through the gap, the defect's charge goes from 0 to −1. (0/−1) isn't settled: at a charge of 0, the study in r²SCAN, with self-interaction taken out, traps its hole, and the hybrid binds it less than that study does, and by under 0.6 eV if at all, on a structure from that study. It isn't known whether the defect can turn positive.", "Counting from the valence-band top, the study from r²SCAN+rVV10's energies, in the same gap, has (0/−1) at 0.42 eV. That study's energy at a charge of 0 isn't plain r²SCAN's, whose self-interaction tends to spread a carrier. The trapped hole's energy is taken from its orbital, as calculated in the same structure without that carrier.", "At a charge of −1, it has 5 Te at 2.81 to 3.34 Å, where Mg had 5 Te at 2.79 to 3.16 Å.", "With self-interaction taken out, the study in r²SCAN traps a hole 0.42 eV from the valence-band top, at a charge of 0. Methods can differ by half an eV or more on such a carrier, even on one structure.", "These further numbers aren't settled. A state at a charge of 0 isn't counted, since a carrier is bound less than in r²SCAN with its self-interaction taken out. If it is counted, then by HSE06's own states, at 0 and −1, (0/−1) lies 0.22 eV above the valence-band top.", "No starting structure put a second hole into the first one's distortion, so a state with two may lie lower than any here, which would deepen its level or add one."]}, "run_times": {"this_property": ["Our DFT code, r²SCAN single point, 2 runs (16 atoms): 25 s (24 k-points) and 34 s (72 k-points) on 4 vCPUs (Intel Xeon).", "Our DFT code, r²SCAN single point with band energies (16 atoms, 24 k-points, bands at 86 k-points): 40 s on 4 vCPUs (Intel Xeon 6975P-C).", "Our DFT code, r²SCAN single point with band energies (16 atoms, 24 k-points, bands at 7 k-points): 5 s on 16 vCPUs (AMD EPYC).", "Our DFT code, HSE06 single point (16 atoms, 30 k-points): 90 s on 32 vCPUs (AMD EPYC).", "Our DFT code, r²SCAN single point with band energies (16 atoms, 32 k-points, bands at 4 k-points): 21 s on 4 vCPUs (AMD EPYC).", "Our DFT code, r²SCAN DFPT Γ-point phonons, permittivity and Born charges with their ground state (16 atoms, 30 k-points, further k-points of its own for the field's response): 86 s on 16 vCPUs (AMD EPYC).", "pydefect, finite-size charge corrections, 14 runs: 2 to 4 s each on 4 vCPUs, summing to 34 s.", "Its runs, timed or not, include those on the perfect crystal, and the semilocal search for the defect's structures."]}}